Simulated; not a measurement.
{"formula": "AgCu5S4", "space_group": "Pmmn", "property": "relaxed structure and formation energy", "method": {"name": "r²SCAN", "program": "dft", "known_error": "On compounds other than oxides and halides in our tests, it missed measured formation enthalpies by 0.06 eV per atom and volumes by 1.6% on average. Its competing phases and elements may have used any of our builds. Put on one zero, their energies agreed within 0.13 meV per atom in nine of ten, but about one magnetic run in fifty ended in another state."}, "notes": ["A learned potential took the relaxation's first steps, and DFT finished it. No distortion of lower symmetry was looked for, except any that an order of spins or orbitals brings, so the crystal may be unstable against one.", "The hull is built from a list of measured and predicted phases of these elements, in the same method. Most of those were relaxed by a learned potential and then loosely by DFT, which in a few left the potential's cell as it was.", "In our tests the cohesive energies of 22 transition metals missed by 0.4 eV per atom on average, and a compound carries its elements' errors in proportion.", "The states at the Fermi level are averaged over about 0.1 eV.", "A label such as Cu1 counts that element's sites, in the structure's order.", "The formation energy is relative to fcc Ag, fcc Cu and orthorhombic S₈.", "Our list of phases has no other structure of this formula, so none was compared."], "structure": {"origin_choice": 2, "cell": {"a": 7.575, "b": 8.745, "c": 5.297}, "sites": [["Ag", "2a", 0.25, 0.25, 0.1961], ["Cu", "2b", 0.25, 0.75, 0.7138], ["Cu", "8g", 0.0088, 0.0856, 0.8199], ["S", "4e", 0.25, 0.5338, 0.9737], ["S", "4f", 0.5013, 0.25, 0.5129]], "relaxed_in": "r²SCAN", "before_relaxation": {"source": "a calculated one from the Alexandria database", "space_group": "Pmmn", "origin_choice": 2, "cell": {"a": 7.585, "b": 8.937, "c": 5.337}, "sites": [["Ag", "2a", 0.25, 0.25, 0.1961], ["Cu", "2b", 0.25, 0.75, 0.713], ["Cu", "8g", 0.0116, 0.089, 0.8227], ["S", "4e", 0.25, 0.5368, 0.9722], ["S", "4f", 0.5005, 0.25, 0.5148]]}}, "values": {"formation_energy_eV_per_atom": -0.189, "energy_above_hull_meV_per_atom": 61, "cohesive_energy_eV_per_atom": 3.61, "band_gap_eV": 0.0, "states_at_fermi_level_per_eV_per_atom": 0.43, "unenhanced_sommerfeld_coefficient_mJ_per_K2_per_mol_of_atoms": 1.01, "density_g_per_cm3": 5.24, "volume_Å3_per_atom": 17.54, "magnetic_order": "none", "dimensions_of_bonding": 3, "is_polar": false, "nearest_neighbours_Å": {"Cu–S": 2.17, "Ag–S": 2.54}, "neighbours": {"Ag": "4 S (2 at 2.54 and 2 at 2.75 Å) and 4 Cu at 3.06 Å", "Cu1": "4 S (2 at 2.23 and 2 at 2.34 Å) [CuS₄ tetrahedron, angles 108 to 115°]", "Cu2": "3 S (1 at 2.17, 1 at 2.26 and 1 at 2.29 Å), 2 Cu at 2.43 and 2.87 Å and 1 Ag at 3.06 Å", "S1": "5 Cu (2 at 2.26, 2 at 2.29 and 1 at 2.34 Å) and 1 Ag at 2.75 Å", "S2": "3 Cu (2 at 2.17 and 1 at 2.23 Å) and 1 Ag at 2.54 Å"}, "lowest_mixture_of_other_formulas": [{"formula": "Cu3S2", "space_group": "P-42_1m", "share_of_atoms": 0.5, "formation_energy_eV_per_atom": -0.267, "structure_is_by_analogy": true}, {"formula": "CuS", "space_group": "R-3m", "share_of_atoms": 0.4, "formation_energy_eV_per_atom": -0.293, "structure_is_from": "our own calculations"}, {"formula": "Ag", "share_of_atoms": 0.1}], "energy_above_that_mixture_meV_per_atom": 61}, "notes_on_the_results": {"notes": ["Through its 4 S, Ag shares corners with 16 Cu. Through its 4 S, Cu1 shares corners with 4 Ag and 12 Cu (Cu–S–Cu 97 to 116°). Through its 3 S, Cu2 shares an edge with 1 Cu, and corners with 3 Ag and 8 Cu (Cu–S–Cu 83 to 163°).", "The CuS in the mixture lies 8 meV per atom below a measured form, which is in space group P6_3/mmc (COD 9009723).", "No lower state came from starting with parallel spins."]}, "run_times": {"relaxation_and_ground_state": ["The learned potential PET-MAD, first guess at the structure, which DFT may not use (20 atoms): 11 s on 4 vCPUs (Intel Xeon).", "r²SCAN single point, 2 runs (20 atoms): 40 s (45 k-points, spin-polarised) and 48 s (90 k-points, light settings) on 4 vCPUs (Intel Xeon).", "r²SCAN single point, 3 runs (20 atoms): from 14 s (90 k-points, spin-polarised, light settings) to 28 s (240 k-points) on 16 vCPUs (Intel Xeon), summing to 62 s.", "r²SCAN relaxation (20 atoms, 120 k-points, 6 steps): 25 s on 16 vCPUs (Intel Xeon).", "r²SCAN single point with band energies (20 atoms, 144 k-points, bands at 142 k-points): 34 s on 16 vCPUs (Intel Xeon).", "Together these used 39 vCPU-minutes."]}}